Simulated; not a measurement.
{"formula": "HfMn6Sn6", "space_group": "P6/mmm", "property": "altermagnetism and spin splitting", "method": {"name": "r²SCAN", "program": "dft", "known_error": "Its classing of a given order agreed with a second analysis for all 137 antiferromagnets in our tests, so it is as sure as the calculated order and structure."}, "notes": ["The values leave out spin–orbit coupling.", "The remaining notes are on the crystal's structure and ground state.", "r²SCAN can give a metal moments that are too large, or that the real one lacks, and can choose the wrong order.", "r²SCAN's large moments on Mn made several metals' volumes over 5% too large in our tests."], "structure": {"cell": {"a": 5.544, "c": 9.123}, "sites": [["Hf", "1a", 0, 0, 0], ["Mn", "6i", 0.5, 0, 0.2449], ["Sn", "2c", "1/3", "2/3", 0], ["Sn", "2d", "1/3", "2/3", 0.5], ["Sn", "2e", 0, 0, 0.3279]], "relaxed_in": "r²SCAN", "starting_structure": "a calculated one from the Materials Project"}, "values": {"is_altermagnet": false, "largest_spin_moment_within_a_sphere_μB": 3.59, "best_other_order_less_best_altermagnet_meV_per_magnetic_atom": -131}, "measured": ["Measured: ordered moment 2.18 μB (for Mn, at 2 K, by neutron diffraction).", "Measured: ordered moment 2.18 μB (powder, for Mn, 2 K, neutron diffraction)."], "ground_state": {"method": "r²SCAN", "program": "dft", "energy_above_hull_meV_per_atom": 13, "magnetic_order": "antiferromagnetic"}, "notes_on_the_results": {"notes": ["In the calculated order, spins are parallel out to 2.77 Å, and opposed in all of the Mn–Mn pairs at 4.47 Å and in none at 4.65 Å. The real crystal's pattern can be another.", "It isn't an altermagnet, since a translation takes one spin's atoms to the other's, which makes the two spins' bands the same at every k-point. Of the orders that were searched, the best altermagnet lies 131 meV per Mn higher. That compares the best order of each sort on the structure and k-points of the search's rougher runs, and so leaves out what each gains by relaxing."]}}